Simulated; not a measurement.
{"formula": "Ga5O7(OH)", "space_group": "P6_3mc", "property": "electric field gradients and quadrupole couplings", "method": {"name": "r²SCAN", "program": "dft", "known_error": "In our tests on 74 crystals, 83 quadrupole couplings of various elements lay typically 10% from the measured ones, and within 25% four times in five, though small ones can be far off."}, "notes": ["The gradients are for atoms at rest. Vzz is the tensor's principal value of largest size. A coupling is the size of eQVzz/h, for the isotope's tabulated quadrupole moment Q (Stone, IAEA, INDC(NDS)-0833, 2021). A site's number counts its element's sites in the structure's order.", "Our tests had no ²H. Where water or a CH₃, NH₃ or NH₄ group turns, a measured coupling is an average, and can be far smaller.", "The remaining notes are on the crystal's structure and ground state.", "The gap in r²SCAN is typically 20 to 30% too narrow, by our tests."], "structure": {"cell": {"a": 5.824, "c": 9.063}, "sites": [["Ga", "2b", "1/3", "2/3", 0], ["Ga", "2b", "1/3", "2/3", 0.3829], ["Ga", "6c", 0.1661, 0.8339, 0.6795], ["O", "2a", 0, 0, 0.0579], ["O", "2b", "1/3", "2/3", 0.7912], ["O", "6c", 0.165, 0.835, 0.2826], ["O", "6c", 0.4849, 0.5151, 0.5433], ["H", "2a", 0, 0, 0.4502]], "relaxed_in": "r²SCAN", "starting_structure": "a calculated one from the Materials Cloud three-dimensional crystals database, as copied in the data set Massive Atomic Diversity"}, "values": {"sites": {"Ga1": {"Vzz_1e21_V_per_m2": 4.92, "asymmetry": 0.0, "Vzz_axis": "along c (towards a neighbouring O)", "isotope": "69Ga", "quadrupole_coupling_size_MHz": 20.3, "highest_NQR_line_MHz": 10.2}, "Ga2": {"Vzz_1e21_V_per_m2": 2.16, "asymmetry": 0.0, "Vzz_axis": "along c", "isotope": "69Ga", "quadrupole_coupling_size_MHz": 8.92, "highest_NQR_line_MHz": 4.46}, "Ga3": {"Vzz_1e21_V_per_m2": 3.99, "asymmetry": 0.74, "Vzz_axis": "at 87° to its shortest bond (to O)", "isotope": "69Ga", "quadrupole_coupling_size_MHz": 16.5, "highest_NQR_line_MHz": 8.98}, "O1": {"Vzz_1e21_V_per_m2": 10.2, "asymmetry": 0.0, "isotope": "17O", "quadrupole_coupling_size_MHz": 6.28, "highest_NQR_line_MHz": 1.88}, "O2": {"Vzz_1e21_V_per_m2": 3.74, "asymmetry": 0.0, "isotope": "17O", "quadrupole_coupling_size_MHz": 2.32, "highest_NQR_line_MHz": 0.695}, "O3": {"Vzz_1e21_V_per_m2": -8.18, "asymmetry": 0.42, "isotope": "17O", "quadrupole_coupling_size_MHz": 5.06, "highest_NQR_line_MHz": 1.47}, "O4": {"Vzz_1e21_V_per_m2": 5.72, "asymmetry": 0.0, "isotope": "17O", "quadrupole_coupling_size_MHz": 3.54, "highest_NQR_line_MHz": 1.06}, "H": {"Vzz_1e21_V_per_m2": 3.73, "asymmetry": 0.0, "isotope": "2H", "quadrupole_coupling_size_MHz": 0.258, "highest_NQR_line_MHz": 0.193}}}, "ground_state": {"method": "r²SCAN", "program": "dft", "energy_above_hull_meV_per_atom": 10, "magnetic_order": "none"}, "notes_on_the_results": {"notes": ["By Löwdin's projections, Ga1's p orbital along the axis of Vzz holds 0.38 electrons, and the two across it 0.40 each on average; Ga2's p orbital along the axis of Vzz holds 0.42 electrons, and the two across it 0.42 each on average; Ga3's p orbital along the axis of Vzz holds 0.41 electrons, and the two across it 0.43 each on average. These counts move charge from anions to cations, so they compare only between sites with like neighbours, and to about 0.03 electron. In our tests an imbalance of under 0.2 electron followed the gradient poorly."]}, "run_times": {"this_property": ["r²SCAN single point with electric field gradients (28 atoms, 196 k-points): 27 s on 4 vCPUs (AMD EPYC).", "r²SCAN single point (28 atoms, 196 k-points): 41 s on 4 vCPUs (AMD EPYC).", "Together these used 4.5 vCPU-minutes."]}}